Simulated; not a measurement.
{"formula": "BaSnO2", "space_group": "P2_1/c", "property": "effective masses", "method": {"name": "r²SCAN without spin–orbit coupling or phonons, as the bare bands' conductivity masses, averaged over each edge's carriers at 300 K", "program": "The DFT code and BoltzTraP2 26.3.1", "known_error": "In our tests against HSE06 with spin–orbit coupling, r²SCAN's mean masses were 8% off for the electrons of 12 semiconductors and 13% off for the holes of nine, which were mostly too light."}, "notes": ["A carrier's mass is the harmonic mean over directions.", "The distance to the next band is the least at one k-point, among the states within 0.1 eV of the edge.", "Coordinates of k are in the reciprocal axes of the conventional cell.", "The remaining notes are on the crystal's structure and ground state.", "The gap in r²SCAN is typically 20 to 30% too narrow, by our tests."], "structure": {"cell": {"a": 5.268, "b": 11.015, "c": 5.464, "beta": 92.37}, "sites": [["Ba", "4e", 0.0149, 0.1263, 0.2418], ["Sn", "4e", 0.4893, 0.6285, 0.7556], ["O", "4e", 0.1221, 0.1288, 0.7329], ["O", "4e", 0.448, 0.6979, 0.1063]], "relaxed_in": "r²SCAN", "starting_structure": "a calculated one from the Open Quantum Materials Database"}, "values": {"electron_mass_mₑ": 0.7, "electron_masses_by_direction_mₑ": {"along b": 0.48, "at 6° from the normal to the ab plane": 0.59, "at 6° from a": 2.0}, "electron_density_of_states_mass_mₑ": 0.8, "effective_density_of_conduction_states_at_300_K_per_cm3": 1.8e+19, "conduction_bottom_at": "zone-boundary point k = (0.5, 0, 0)", "distance_to_the_next_conduction_band_eV": 0.57, "hole_mass_mₑ": 0.9, "hole_masses_by_direction_mₑ": {"at 4° from the normal to the bc plane": 0.52, "at 4° from c": 0.9, "along b": 3.4}, "hole_density_of_states_mass_mₑ": 1.7, "effective_density_of_valence_states_at_300_K_per_cm3": 5.8e+19, "valence_top_at": "near k = (0.5, 0.39, 0)", "distance_to_the_next_valence_band_eV": 0.0}, "ground_state": {"method": "r²SCAN", "program": "dft", "energy_above_hull_meV_per_atom": 89, "magnetic_order": "none"}, "run_times": {"this_property": ["r²SCAN single point with band energies, 5 runs (16 atoms, 36 k-points): from 12 s (bands at 62 k-points) to 23 s (bands at 272 k-points) on 16 vCPUs (AMD EPYC), summing to 86 s.", "r²SCAN single point with band energies (16 atoms, 36 k-points, bands at 1 k-point): 12 s on 4 vCPUs (Intel Xeon).", "BoltzTraP2, band interpolation and Boltzmann transport (16 atoms, 3 bands, 564 irreducible k-points): 4 s on 4 vCPUs (AMD EPYC).", "Together these used 24 vCPU-minutes."]}}